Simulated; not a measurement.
{"formula": "BaSc4O6", "space_group": "Cmcm", "property": "plasma frequency and Fermi velocity", "method": {"name": "r²SCAN", "program": "The DFT code and BoltzTraP2 26.3.1", "known_error": "In our tests on 28 metals, its plasma frequencies missed the measured ones by 13% in the median and were mostly too high, most of all in the magnets Fe and FeSn, at 1.7 and 2.6 times the measured."}, "notes": ["BoltzTraP2 interpolated the bands from 926 irreducible k-points. The sums over the Fermi surface are at 300 K, without spin–orbit coupling. The plasma frequency is Drude's, unscreened. All electrons are taken to have one mean free path λ, which isn't calculated. Correlations that make electrons heavier are left out."], "values": {"plasma_frequency_eV": 2.69, "rms_fermi_velocity_1e5_m_per_s": 2.89, "resistivity_times_mean_free_path_1e-16_ohm_m2": 22.5, "lowest_plasma_frequency_eV": 1.57, "highest_plasma_frequency_eV": 3.55, "resistivity_times_mean_free_path_along_best_axis_1e-16_ohm_m2": 14.1, "resistivity_times_mean_free_path_along_worst_axis_1e-16_ohm_m2": 43.2}, "structure": {"cell": {"a": 3.21, "b": 10.545, "c": 16.389}, "sites": [["Ba", "4c", 0, 0.1551, 0.25], ["Sc", "8f", 0, 0.099, 0.6296], ["Sc", "8f", 0, 0.3634, 0.5409], ["O", "4a", 0, 0, 0], ["O", "4c", 0, 0.851, 0.25], ["O", "8f", 0, 0.2716, 0.0829], ["O", "8f", 0, 0.4709, 0.6457]], "relaxed_in": "r²SCAN", "starting_structure": "a calculated one from the Alexandria database"}, "ground_state": {"method": "r²SCAN", "program": "dft", "energy_above_hull_meV_per_atom": 139, "magnetic_order": "none"}, "notes_on_the_results": {"notes": ["The plasma frequency is 3.55 eV along a, 2.58 along b and 1.57 along c, with a root mean square of 2.69. On their own k-mesh, these sums have 0.42 states per eV and atom at the Fermi level.", "The resistivity times λ is 14.1 × 10⁻¹⁶ Ω m² along a, 25.7 along b and 43.2 along c, with a harmonic mean of 22.5."]}, "run_times": {"this_property": ["r²SCAN single point with band energies, 7 runs (22 atoms, 160 k-points): from 26 s (bands at 72 k-points) to 90 s (bands at 408 k-points) on 16 vCPUs (Intel Xeon), summing to 6.9 min.", "BoltzTraP2, band interpolation and Boltzmann transport, 4 runs (22 atoms, 6 bands): from 3 s (72 irreducible k-points) to 5 s (926 irreducible k-points) on 4 vCPUs (AMD EPYC), summing to 15 s.", "Together these used 1.9 vCPU-hours."]}}